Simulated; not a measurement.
{"formula": "K3CoO2", "space_group": "Pnma", "property": "a calculation that gave no result", "of": {"calculation": "magnetocrystalline anisotropy", "settings": {"functional": "r2SCAN", "self-consistent": false}}, "method": {"name": "magnetocrystalline anisotropy, for the crystal as relaxed in r²SCAN", "program": "dft"}, "notes": ["The remaining notes are on the crystal's structure and ground state.", "r²SCAN can choose the wrong magnetic order, or give one to a crystal that really has none."], "caution": "The crystal's structure or ground state is in some doubt; see the notes after the results.", "structure": {"cell": {"a": 11.833, "b": 7.258, "c": 5.971}, "sites": [["K", "4c", 0.0964, 0.25, 0.2206], ["K", "8d", 0.1385, 0.0002, 0.6692], ["Co", "4c", 0.3815, 0.25, 0.6808], ["O", "4c", 0.2826, 0.25, 0.463], ["O", "4c", 0.4732, 0.25, 0.9096]], "relaxed_in": "r²SCAN", "starting_structure": "a calculated one from the Materials Project"}, "ground_state": {"method": "r²SCAN", "program": "dft", "energy_above_hull_meV_per_atom": 0, "magnetic_order": "antiferromagnetic"}, "notes_on_the_results": {"notes": ["The anisotropy is not settled, since the spins' response to spin–orbit coupling comes out unstable. An unstable response may be the method's fault, or the calculated collinear order may be no minimum.", "The remaining notes are on the crystal's structure and ground state.", "Without a U, the gap in r²SCAN of a compound with moments on an open d shell can be several times too narrow."]}, "run_times": {"this_calculation": ["r²SCAN single point with force-theorem magnetic anisotropy, stopped by an error, 3 runs (24 atoms, 16 k-points, spin-polarised): 1.9 to 3.2 min each on 16 vCPUs (AMD EPYC), summing to 7.1 min."]}}